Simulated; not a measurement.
{"formula": "LaPt4In", "space_group": "Cmmm", "property": "optical response and colour of a metal", "method": {"name": "r²SCAN", "program": "dft", "known_error": "In our tests on 21 metals, its reflectance near 633 nm missed the measured one by 4 percentage points in the median, but by 19 to 28 in copper, TiN and AuAl₂, and in an earlier test by 38 in VN."}, "notes": ["The spectrum is that of independent particles, without local fields or spin–orbit coupling. The free electrons' damping isn't calculated, but taken as 0.1 eV. The transitions between bands are smeared by 0.1 eV, and their lifetimes, which would smooth peaks and dips, are left out.", "A reflectance is a flat surface's at normal incidence, and the colour is that of its mirror reflection in daylight. They and ε are means over polarisations. The film is free-standing and has that mean ε, and the sunlight is AM1.5G. The sphere is far smaller than the wavelength, and a value for a range is a mean over photon energy.", "r²SCAN misplaces the f levels of La, so the transitions from or to them are unreliable.", "The lowest plasmon is taken as the first energy at which ε₁ rises through zero with an ε₂ under 2, or under 5 if that zero is sharp. The strongest peak of energy loss can lie far higher. Over 8 eV ε₁ often grazes zero, so the plasmon can be many eV wide, and another zero could have counted. Its energy hasn't been tested against measurement."], "structure": {"cell": {"a": 5.577, "b": 9.328, "c": 4.512}, "sites": [["La", "2a", 0, 0, 0], ["Pt", "4f", 0.25, 0.25, 0.5], ["Pt", "4i", 0, 0.3256, 0], ["In", "2c", 0.5, 0, 0.5]], "relaxed_in": "r²SCAN", "starting_structure": "a guess, made by putting other elements into a known structure and scaling its cell"}, "values": {"unscreened_plasma_energy_of_free_electrons_eV": 4.37, "least_unscreened_plasma_energy_over_polarisations_eV": 4.2, "polarisation_of_plasmon_and_onset": "along c", "lowest_plasmon_eV": 11.44, "interband_onset_eV": null, "reflectance_percent": {"450 nm": 54, "550 nm": 61, "633 nm": 61, "650 nm": 60}, "permittivity_at_633_nm": {"ε1": -4.9, "ε2": 23}, "interband_ε2": {"0.5 eV": 82, "0.75 eV": 40, "1 eV": 41, "1.25 eV": 26, "1.5 eV": 23, "2 eV": 22, "3 eV": 12, "5 eV": 6.7}, "plasmonic_quality_−ε1/ε2_at_633_nm": 0.22, "colour_CIELAB": {"L*": 82, "a*": -1, "b*": 5, "C*": 5}, "sunlight_absorbed_by_an_opaque_piece_percent": 38, "daylight_through_a_10_nm_film_percent": 23, "width_of_hyperbolic_range_eV": 0.0, "absorption_of_a_small_sphere_in_water_um2_per_um3": {"400 to 700 nm": 17, "700 to 1350 nm": 5.1}, "mean_interband_ε2_from_800_to_2500_nm": 38}, "ground_state": {"method": "r²SCAN", "program": "dft", "energy_above_hull_meV_per_atom": 0, "magnetic_order": "none"}, "notes_on_the_results": {"notes": ["The free electrons' plasma energy is 4.37 eV (4.2 along a, 4.2 along b and 4.7 along c). The plasmon is given for light polarised along c, where the crystal conducts best. That polarisation's ε₁ first rises through zero at 5.60 eV, but with an ε₂ of 4.5 that is too damped to count as a plasmon. With such a loss a zero counts only if its width is under a fifth of its energy, and this one's width is 4.64 eV. The lowest zero that is sharp, or has little loss, is the plasmon at 11.44 eV.", "For light polarised along c, the ε₂ of the transitions between bands is already over 1 at 0.3 eV, the lowest energy that is looked at, so no onset is given. A clear window, in which it stays under 1 just above the plasmon, is looked for only where the plasmon lies under 5 eV.", "At 633 nm, by axis, ε is −6.8 + 30i along a, 5.1 + 19i along b and −13 + 19i along c. Depending on the polarisation, it reflects 64% along a, 49% along b and 69% along c, a contrast of 20 points.", "The absorption of a small sphere of it in water has no strong, clear peak between 0.5 and 5 eV, but rises to 67 μm² per μm³ by 5 eV. The sphere's plasmon needs ε₁ near −3.5 and a small ε₂.", "From 5.61 eV to 8 eV, the highest that is looked at, ε₁ is negative for one polarisation and positive for another, and that is the widest of several such stretches. But to count as hyperbolic it has to be larger in size than ε₂ in both, and no such range is 0.05 eV wide. Within that stretch it comes nearest at 6.43 eV, where ε is 0.57 + 4.6i along a, −1.3 + 4.8i along b and 1.1 + 4.1i along c."]}, "run_times": {"this_property": ["r²SCAN single point with independent-particle optics (6 atoms, 504 k-points, 252-point k-mesh for the optics, 117 bands, k·p interpolation between the k-points): 3.0 min on 4 vCPUs (Intel Xeon)."]}}